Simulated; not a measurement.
{"formula": "CaTcIrSi2", "space_group": "I-4m2", "property": "band gap", "method": {"name": "HSE06, without phonons or spin–orbit coupling", "program": "dft", "known_error": "In our tests HSE06 closed several narrow gaps, of up to 0.3 eV, and an optical one of 0.75 eV. A zero can also be false where the real crystal has a lower symmetry."}, "structure": {"cell": {"a": 4.204, "c": 9.694}, "sites": [["Ca", "2a", 0, 0, 0], ["Tc", "2c", 0, 0.5, 0.25], ["Ir", "2d", 0, 0.5, 0.75], ["Si", "4e", 0, 0, 0.3669]], "relaxed_in": "r²SCAN", "starting_structure": "a calculated one from the Alexandria database"}, "values": {"band_gap_eV": 0.0, "band_gap_with_spin_orbit_eV": null}, "ground_state": {"method": "r²SCAN", "program": "dft", "energy_above_hull_meV_per_atom": 0, "band_gap_eV": 0.0, "band_gap_with_spin_orbit_eV": 0.0, "magnetic_order": "none"}, "notes_on_the_results": {"notes": ["HSE06 with spin–orbit coupling wasn't run, since so plain a metal would have no gap with it either."]}, "run_times": {"this_property": ["HSE06 single point with band energies (5 atoms, 243 k-points, bands at 7 k-points): 18 s on 16 vCPUs (Intel Xeon)."]}}